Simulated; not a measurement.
{"formula": "ZnSe", "space_group": "F-43m", "property": "point defect", "of": {"defect": "N on Se's site"}, "method": {"name": "HSE06 supercell at one k-point, with the atoms relaxed from where r²SCAN left them after a search in PBEsol, and corrected for its size, with r²SCAN's changes of energy in a larger supercell of 128 atoms", "program": "VASP 6.6.1, with our DFT code for the band gap and the permittivities, and pydefect 0.10.1 for the correction", "known_error": "Only two deep acceptors' levels were checked, which were 0.06 and 0.13 eV deeper than measured; those tests had no larger supercell and no relaxation in the hybrid."}, "notes": ["Charges from +1 to −1 were calculated, in a supercell of 54 atoms whose images lie 12.0 Å apart. There, at one mean-value k-point, away from Γ, VASP relaxed eight defect structures with PBEsol, and then, with r²SCAN, the best at each charge that the defect held. A relaxation stops, often at its first step in the second functional, once it is predicted to gain under 4 meV more in the first or 8 meV in the second, and that gain is counted. One that runs out of steps may have up to 50 meV left. The size correction (after Kumagai and Oba) uses a static permittivity of 9.5.", "Only the nearest neighbours are listed, so longer bonds may be left out.", "The remaining notes are on the crystal's structure and ground state.", "The gap in r²SCAN is typically 20 to 30% too narrow, by our tests."], "caution": "Some of these results are doubtful; see the notes after them.", "values": {"host_band_gap_eV": 2.42, "stable_charges": [0, -1], "transition_levels": [{"charges": "0/-1", "above_valence_band_eV": 0.11, "below_conduction_band_eV": 2.31, "kind": "shallow acceptor"}]}, "measured": ["Measured on ZnSe (F-43m): defect level above the valence band 110 meV (for N, acceptor).", "Measured on ZnSe (F-43m): defect level above the valence band 111 meV, or 0.111 eV (for N, shallow acceptor).", "Measured on ZnSe (F-43m): defect level above the valence band 85 meV (for N, acceptor, LPE-grown, photoluminescence).", "Measured on ZnSe (F-43m): defect level above the valence band 0.12 eV (for N, acceptor, approximate ionization energy).", "Measured on ZnSe (F-43m): defect level above the valence band 110 meV (for N, shallow acceptor)."], "structure": {"cell": {"a": 5.666}, "sites": [["Zn", "4a", 0, 0, 0], ["Se", "4c", 0.25, 0.25, 0.25]], "relaxed_in": "r²SCAN", "starting_structure": "a measured one from the Crystallography Open Database"}, "ground_state": {"method": "r²SCAN", "program": "our DFT code", "energy_above_hull_meV_per_atom": 0, "magnetic_order": "none"}, "notes_on_the_results": {"notes": ["VASP then relaxed the perfect cell and four of the defect's structures in HSE06, on the same lattice. The perfect cell's atoms hardly moved. The valence-band top is the perfect cell's highest level, moved by r²SCAN's step from its k-point to the true top, and the gap of 2.4 eV is HSE06's by our DFT code.", "With r²SCAN, VASP also relaxed the states that are stable or nearly so in a larger supercell, of 128 atoms whose images lie 16.0 Å apart, and corrected them likewise. That changed their energies by −0.11 eV at 0 and −0.09 eV at −1. HSE06 wasn't run in that cell, and its energies at those charges are given the same changes.", "As the Fermi level rises through the gap, the defect's charge goes from 0 to −1. (0/−1) is shallow: no deeper state of its hole was found, and a hydrogen-like model with a calculated band mass of 0.74 free-electron masses binds it by roughly 0.11 eV. No positive state was found to be stable in the gap (though the crossing (+1/−1) lies only 0.17 eV inside the valence band).", "Counting from the valence-band top, the study from r²SCAN's energies, in the same gap, has (0/−1) shallow, about 0.11 eV from the valence-band top by a hydrogen-like model.", "At a charge of −1, it has 4 Zn at 1.98 Å, where Se had 4 Zn at 2.45 Å.", "At a charge of +1 it can rearrange, but the best such structure that was found misses being stable by 0.46 eV where it comes nearest: it has 1 Se at 2.00 Å and 3 Zn at 2.04 Å, where Se had 4 Zn at 2.45 Å (of which 1 Zn is now 3.98 Å away), and lies 1.1 Å off the site, and one Se atom has moved 1.0 Å towards the defect's site.", "The defect's own relaxation in HSE06 gained 0.01 eV at +1, 0.02 eV at 0 and 0.00 eV at −1.", "These further numbers aren't settled. Another state at a charge of 0 isn't counted, since some of the charge is in a band. If it is counted, then by HSE06's own states, at +1, 0 and −1, (0/−1) lies 0.26 eV above the valence-band top. The energy of so spread a hole depends on the cell. At its one k-point, the perfect crystal's highest filled level lies 0.07 eV below the valence-band top, and the hole gains up to 0.11 eV by exchange with itself.", "A shallow level's depth isn't the hybrid's own, since the model takes its mass and permittivity from the study in r²SCAN. HSE06 often makes so wide a gap too narrow, by a few tenths of an eV or, in the widest, by over 2 eV, so levels may lie further from one edge or both than is given, and one just inside the true gap may be missed."]}, "run_times": {"this_property": ["Our DFT code, r²SCAN single point (2 atoms, 6×6×6 k-mesh): 4 s on 4 vCPUs (Intel Xeon).", "Our DFT code, HSE06 single point (2 atoms, 6×6×6 k-mesh): 4 s on 16 vCPUs (Intel Xeon).", "Our DFT code, r²SCAN single point with band energies (2 atoms, 7×7×7 k-mesh, bands at 4 k-points): 4 s on 4 vCPUs (Intel Xeon).", "Our DFT code, r²SCAN DFPT Γ-point phonons, permittivity and Born charges with their ground state (2 atoms, 7×7×7 k-mesh, 10×10×10 k-mesh for the density and further k-points of its own for the field's response): 21 s on 4 vCPUs (Intel Xeon).", "pydefect, finite-size charge corrections, 10 runs: 2 to 3 s each on 4 vCPUs, summing to 24 s.", "Its runs, timed or not, include those on the perfect crystal, and the semilocal search for the defect's structures."]}}